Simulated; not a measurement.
{"material": "amorphous SiO₂/largely crystalline HfO₂ with an oxide layer of 75% Sc and 25% Zr", "family": "dipole layers between amorphous silica and largely crystalline hafnia", "design": {"dopant": "Sc", "codopant": "Zr", "share": 25}, "added_cations_1e14_per_cm2": {"Sc": 5.44, "Zr": 1.81}, "method": "Learned potentials made this structure. NEP89 quenched the two films, and PET-MAD relaxed them, and then, with every mass set to 25 u, melted the middle of the stack at 5000 K, held it at 3200 K for 4.5 ps, cooled it to 1400 K in 9 ps and then to 100 K, and relaxed it. r²SCAN at 500 eV (PAW, Γ point, dipole correction) then relaxed it for up to 12 steps, towards 0.12 eV/Å. Atoms tagged 0 stayed where the potentials put them, and those tagged 2 moved as one body. The undoped stacks' and crystalline oxides' values were calculated beforehand in the DFT code, with the same PAW files. A threshold shift is the vacuum step of a blank, which is the same stack with a layer of HfO₂, less this stack's.", "check_against_measurements": "This method missed its check: for six elements, differences between mean shifts were 0.32 V off, where 0.25 was allowed and predicting no change gives 0.44. That supports a large change's direction, and not its size. The other quantities are unchecked. Measured with Sc alone, in other stacks: −0.05 V for a whole film of its oxide, with fixed charge taken out (Adachi et al., ECS Transactions 11(4), 157, 2007). No measured shift was compared for Zr.", "limits": "There is no silicon channel, gate metal or fixed charge, and the layer was put at the interface by hand. The potentials have no explicit long-range electrostatics. PET-MAD's energies favour large dipoles more than r²SCAN's do, so it probably exaggerates differences between layers. The slab's free faces can set its gap. The melt's height is fixed by an assumed volume for each oxide, which the added thickness mostly repeats.", "note": "This is one small glass. Its step scatters from glass to glass by 0.6 to 1.2 V, depending on the layer, so only the mean of many is a prediction. A state's shares are as the DFT code divides it among the atoms, and another division would give other shares.", "zero_of_the_shifts": "The blank only adds HfO₂ to HfO₂, which should shift nothing, yet its vacuum step lies 0.26 ± 0.05 V from that of the stack with no layer, for an unknown cause. So the zero of these shifts is unsure by about that much, and those from the blank were mostly more negative than the measured ones. This layer's mean shift is negative from the blank and positive from the stack with no layer, so the calculation doesn't show which way it moves a threshold.", "threshold_shift_of_all_cells_V": {"mean": -0.124, "standard_error": 0.065, "cells": 127, "mean_from_the_stack_with_no_layer": 0.14}, "r2SCAN": {"vacuum_step_hafnia_less_silica_eV": -1.094, "slab_gap_eV": 3.85, "highest_filled_state_shares": {"O": 0.95, "Si": 0.0, "Hf": 0.05, "Zr": 0.0, "Sc": 0.0}, "lowest_empty_state_shares": {"O": 0.39, "Si": 0.0, "Hf": 0.58, "Zr": 0.0, "Sc": 0.03}, "threshold_shift_V": 0.095, "largest_force_left_eV_per_angstrom": 0.08, "dopants": {"Sc": {"effective_coordination_number": 4.86, "oxygen_bond_angstrom": 2.048, "share_of_its_oxygens_on_Si": 0.39, "share_of_its_oxygens_on_Hf": 0.61}, "Zr": {"effective_coordination_number": 3.68, "oxygen_bond_angstrom": 1.98, "share_of_its_oxygens_on_Si": 0.56, "share_of_its_oxygens_on_Hf": 0.22}}, "Si_O_Si_bridges": 40, "oxygens_on_one_Si": 16, "O_O_bonds": 0}, "structure_from_the_learned_potentials": {"cell_angstrom": [10.5, 10.5, 29.0], "elements": "O O Si Si Si Si O Si O O O Si O O O O O O O O Si Si Si Si O O O O O O O Si O O O O O O Si O Si O O O Si Si Si Si O O Si Si Si O O O Si O O O O O O Si Si Si O O O O O O Hf O O O Hf O Hf O O Hf Hf O Hf O O O O Hf O Hf Hf O O O O O O O O O O O O O O O O Hf O O Hf Hf O Hf O O O O Hf Hf Hf O Hf Hf Hf Hf O O O O O O Hf O O O O Hf Hf O O Hf Zr O O O Sc O Sc O Sc O Sc O O O O O Zr O O Sc Sc", "tags": "010000111110011101010010010000100010011011011011111011111011000100110000112111222221222122211122112221212111111212222112121212211211222112112121111111111111111111111", "positions_angstrom": [[1.488, 1.186, 7.036], [3.632, 1.334, 10.179], [5.208, 3.607, 6.38], [2.001, 6.512, 8.6], [0.108, 1.765, 7.73], [2.524, 10.424, 6.81], [0.552, 4.495, 11.234], [0.323, 4.881, 15.489], [5.065, 2.82, 11.77], [3.811, 0.825, 12.845], [0.292, 6.514, 15.425], [10.142, 4.735, 8.03], [2.964, 9.984, 8.328], [9.422, 8.062, 10.581], [4.638, 9.473, 10.168], [1.886, 4.365, 15.176], [0.076, 7.246, 5.236], [0.415, 6.976, 12.645], [6.92, 10.474, 6.248], [5.478, 9.354, 12.728], [5.449, 0.636, 6.582], [6.545, 5.991, 6.521], [3.661, 6.264, 10.915], [3.738, 6.014, 6.244], [5.057, 3.62, 7.996], [6.642, 4.08, 10.22], [7.717, 6.801, 5.765], [5.443, 2.107, 5.903], [2.614, 6.814, 5.412], [1.752, 9.341, 5.878], [2.452, 6.973, 10.08], [5.653, 4.68, 9.059], [9.348, 0.839, 7.221], [1.266, 7.563, 7.604], [7.021, 8.72, 10.752], [9.539, 5.99, 7.209], [3.376, 6.123, 7.829], [0.282, 9.635, 13.824], [9.492, 4.359, 10.835], [9.103, 8.836, 6.351], [4.126, 9.891, 13.469], [0.224, 1.601, 9.354], [10.342, 3.314, 7.25], [9.192, 2.78, 11.134], [6.29, 3.863, 11.84], [9.23, 7.217, 6.165], [3.757, 1.944, 11.691], [5.518, 8.725, 11.251], [4.389, 5.191, 9.974], [9.163, 4.517, 9.269], [9.955, 1.397, 10.786], [4.172, 0.146, 9.207], [0.379, 0.782, 13.668], [7.362, 3.128, 12.791], [8.825, 5.63, 11.622], [0.451, 1.084, 12.051], [9.422, 7.124, 11.972], [7.96, 9.428, 8.445], [2.527, 2.886, 12.138], [8.909, 0.147, 10.629], [6.523, 4.466, 5.954], [3.907, 4.44, 5.816], [3.986, 0.092, 6.062], [8.373, 9.218, 10.033], [1.427, 7.761, 5.988], [8.323, 10.082, 7.019], [5.943, 5.259, 12.526], [3.061, 5.719, 12.342], [5.176, 6.732, 6.054], [1.083, 5.178, 8.64], [6.45, 5.825, 8.172], [5.37, 0.556, 8.201], [7.496, 9.763, 19.461], [4.374, 10.047, 17.705], [7.501, 4.189, 21.942], [5.737, 0.072, 20.151], [4.006, 0.625, 19.341], [8.813, 8.108, 19.659], [7.502, 7.97, 23.321], [0.507, 6.723, 21.739], [4.002, 4.195, 21.951], [5.752, 5.306, 22.225], [4.0, 7.973, 23.326], [8.928, 8.444, 15.853], [5.752, 0.062, 22.233], [0.502, 4.194, 21.951], [9.251, 1.424, 23.714], [5.486, 5.563, 19.999], [2.251, 1.429, 23.721], [4.001, 2.725, 23.345], [5.752, 1.426, 23.711], [0.518, 4.669, 18.861], [5.897, 0.496, 16.226], [2.302, 5.124, 20.033], [2.252, 9.121, 23.758], [2.252, 3.874, 23.764], [3.167, 7.036, 15.002], [9.318, 1.067, 14.137], [9.248, 3.869, 23.763], [0.504, 9.448, 21.941], [3.994, 1.476, 21.758], [0.365, 9.462, 18.519], [2.25, 6.679, 23.704], [4.505, 2.45, 19.106], [7.5, 1.471, 21.756], [0.571, 6.777, 18.373], [1.65, 8.844, 15.981], [7.156, 10.397, 17.678], [9.306, 5.368, 20.003], [2.392, 2.37, 16.267], [4.476, 4.691, 14.836], [3.99, 6.724, 21.74], [8.618, 9.528, 14.241], [0.504, 7.971, 23.326], [5.754, 9.117, 23.753], [2.252, 0.067, 22.239], [7.502, 9.444, 21.935], [7.689, 6.396, 17.594], [10.173, 4.178, 14.149], [4.0, 9.448, 21.941], [1.506, 7.939, 14.083], [0.501, 2.724, 23.346], [4.012, 4.28, 19.123], [9.253, 6.674, 23.693], [0.498, 0.953, 19.373], [9.252, 5.305, 22.225], [2.251, 5.311, 22.23], [4.284, 7.402, 19.721], [6.167, 8.08, 19.554], [5.755, 3.871, 23.764], [2.46, 4.079, 17.675], [6.983, 2.125, 15.733], [5.75, 6.677, 23.692], [0.503, 1.476, 21.758], [7.502, 2.722, 23.342], [2.504, 8.219, 20.024], [9.197, 0.229, 20.105], [9.25, 9.114, 23.751], [4.993, 4.677, 17.444], [7.631, 6.494, 19.536], [9.253, 0.061, 22.234], [3.764, 7.024, 17.824], [7.5, 6.718, 21.737], [0.556, 8.015, 19.911], [7.704, 6.619, 15.663], [2.22, 0.339, 20.181], [4.331, 2.059, 16.152], [8.476, 7.855, 13.112], [4.838, 6.283, 13.709], [4.783, 7.301, 11.462], [3.564, 8.607, 16.461], [4.343, 9.931, 15.076], [5.784, 3.711, 15.918], [1.814, 1.284, 17.743], [3.415, 5.488, 16.334], [2.907, 8.902, 13.096], [1.423, 1.546, 14.631], [7.548, 4.685, 15.269], [5.966, 7.183, 15.157], [10.346, 4.37, 16.927], [1.584, 4.377, 12.842], [0.088, 2.839, 19.262], [6.915, 10.121, 14.808], [0.105, 8.168, 16.96], [8.346, 2.981, 14.384]]}, "structure_after_r2SCAN": {"cell_angstrom": [10.5, 10.5, 29.0], "elements": "O O Si Si Si Si O Si O O O Si O O O O O O O O Si Si Si Si O O O O O O O Si O O O O O O Si O Si O O O Si Si Si Si O O Si Si Si O O O Si O O O O O O Si Si Si O O O O O O Hf O O O Hf O Hf O O Hf Hf O Hf O O O O Hf O Hf Hf O O O O O O O O O O O O O O O O Hf O O Hf Hf O Hf O O O O Hf Hf Hf O Hf Hf Hf Hf O O O O O O Hf O O O O Hf Hf O O Hf Zr O O O Sc O Sc O Sc O Sc O O O O O Zr O O Sc Sc", "tags": "010000111110011101010010010000100010011011011011111011111011000100110000112111222221222122211122112221212111111212222112121212211211222112112121111111111111111111111", "positions_angstrom": [[1.488, 1.186, 7.036], [3.594, 1.322, 10.151], [5.208, 3.607, 6.38], [2.001, 6.512, 8.6], [0.108, 1.765, 7.73], [2.524, 10.424, 6.81], [0.411, 4.363, 11.131], [0.181, 4.809, 15.328], [5.005, 2.784, 11.738], [3.655, 0.82, 12.794], [0.11, 6.444, 15.267], [10.142, 4.735, 8.03], [2.964, 9.984, 8.328], [9.367, 7.941, 10.523], [4.642, 9.43, 10.099], [1.751, 4.339, 15.008], [0.076, 7.246, 5.236], [0.345, 6.799, 12.529], [6.92, 10.474, 6.248], [5.381, 9.389, 12.644], [5.449, 0.636, 6.582], [6.545, 5.991, 6.521], [3.647, 6.262, 10.876], [3.738, 6.014, 6.244], [5.057, 3.62, 7.996], [6.622, 4.048, 10.211], [7.717, 6.801, 5.765], [5.443, 2.107, 5.903], [2.614, 6.814, 5.412], [1.752, 9.341, 5.878], [2.452, 7.006, 10.059], [5.653, 4.68, 9.059], [9.348, 0.839, 7.221], [1.266, 7.563, 7.604], [7.016, 8.705, 10.763], [9.539, 5.99, 7.209], [3.376, 6.123, 7.829], [0.178, 9.572, 13.618], [9.344, 4.258, 10.762], [9.103, 8.836, 6.351], [3.995, 9.864, 13.35], [0.219, 1.575, 9.342], [10.342, 3.314, 7.25], [9.019, 2.679, 10.993], [6.235, 3.812, 11.823], [9.23, 7.217, 6.165], [3.671, 1.954, 11.654], [5.496, 8.708, 11.207], [4.372, 5.177, 9.953], [9.09, 4.503, 9.198], [9.907, 1.358, 10.738], [4.172, 0.146, 9.207], [0.289, 0.726, 13.587], [7.299, 3.047, 12.748], [8.694, 5.526, 11.564], [0.406, 1.146, 12.009], [9.334, 6.995, 11.903], [7.96, 9.428, 8.445], [2.465, 2.927, 12.07], [8.942, 0.043, 10.641], [6.523, 4.466, 5.954], [3.907, 4.44, 5.816], [3.986, 0.092, 6.062], [8.367, 9.153, 10.013], [1.427, 7.761, 5.988], [8.323, 10.082, 7.019], [5.886, 5.211, 12.489], [2.994, 5.727, 12.269], [5.176, 6.732, 6.054], [1.083, 5.178, 8.64], [6.45, 5.825, 8.172], [5.37, 0.556, 8.201], [7.286, 9.646, 19.288], [4.246, 9.948, 17.538], [7.294, 4.019, 21.726], [5.498, -0.074, 19.937], [3.767, 0.565, 19.117], [8.635, 7.983, 19.498], [7.295, 7.8, 23.104], [0.299, 6.553, 21.523], [3.794, 4.025, 21.735], [5.545, 5.136, 22.009], [3.792, 7.803, 23.11], [8.8, 8.454, 15.692], [5.545, -0.109, 22.017], [0.294, 4.024, 21.735], [9.044, 1.254, 23.497], [5.308, 5.454, 19.808], [2.043, 1.259, 23.504], [3.794, 2.555, 23.128], [5.544, 1.256, 23.495], [0.312, 4.546, 18.685], [5.785, 0.431, 16.078], [2.079, 4.954, 19.848], [2.045, 8.951, 23.541], [2.044, 3.703, 23.548], [3.047, 6.999, 14.867], [9.235, 1.003, 14.063], [9.041, 3.699, 23.546], [0.297, 9.278, 21.725], [3.787, 1.306, 21.542], [0.201, 9.354, 18.338], [2.043, 6.509, 23.488], [4.391, 2.372, 18.976], [7.293, 1.301, 21.54], [0.382, 6.649, 18.198], [1.477, 8.774, 15.811], [7.02, 10.28, 17.503], [9.1, 5.205, 19.79], [2.314, 2.287, 16.175], [4.355, 4.657, 14.733], [3.782, 6.554, 21.524], [8.5, 9.503, 14.082], [0.296, 7.801, 23.109], [5.546, 8.947, 23.536], [2.044, -0.103, 22.022], [7.294, 9.274, 21.718], [7.638, 6.372, 17.369], [10.042, 4.103, 13.992], [3.793, 9.278, 21.725], [1.406, 7.884, 13.932], [0.294, 2.554, 23.129], [3.836, 4.172, 18.974], [9.046, 6.504, 23.477], [0.314, 0.804, 19.214], [9.044, 5.135, 22.009], [2.044, 5.141, 22.013], [4.116, 7.317, 19.545], [6.004, 7.956, 19.338], [5.547, 3.701, 23.547], [2.305, 3.984, 17.495], [6.885, 2.08, 15.691], [5.542, 6.507, 23.475], [0.296, 1.306, 21.542], [7.294, 2.552, 23.125], [2.304, 8.068, 19.845], [9.01, 0.094, 19.909], [9.043, 8.944, 23.534], [4.825, 4.616, 17.313], [7.455, 6.379, 19.305], [9.046, -0.109, 22.018], [3.584, 6.957, 17.658], [7.293, 6.548, 21.521], [0.358, 7.883, 19.738], [7.644, 6.577, 15.423], [2.024, 0.166, 20.003], [4.231, 2.003, 16.005], [8.42, 7.717, 13.066], [4.739, 6.252, 13.625], [4.792, 7.274, 11.418], [3.397, 8.561, 16.33], [4.21, 9.867, 14.951], [5.674, 3.672, 15.808], [1.895, 1.168, 17.692], [3.255, 5.426, 16.2], [2.807, 8.85, 12.944], [1.316, 1.43, 14.601], [7.428, 4.629, 15.142], [5.906, 7.181, 14.983], [10.175, 4.266, 16.738], [1.465, 4.408, 12.725], [-0.085, 2.674, 18.95], [6.814, 10.138, 14.623], [-0.067, 8.067, 16.796], [8.257, 2.913, 14.362]]}, "run_times": ["melt and quench of 2 cells with the learned potential PET-MAD, 64 runs (165 atoms): 1,986 to 4,777 s each on 4 vCPUs (AMD EPYC, Intel Xeon).", "r²SCAN relaxation, 128 runs (165 atoms): 116 to 967 s each on 16 vCPUs (AMD EPYC, Intel Xeon).", "HSE06 single point, 4 runs (165 atoms): 430 to 681 s each on 16 vCPUs (AMD EPYC)."]}